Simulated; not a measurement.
{"formula": "Ba6Pd2HBr3", "space_group": "C2/m", "property": "optical response and colour of a metal", "method": {"name": "r²SCAN+rVV10", "program": "dft", "known_error": "In our tests on 21 metals, its reflectance near 633 nm missed the measured one by 4 percentage points in the median, but by 19 to 28 in copper, TiN and AuAl₂, and in an earlier test by 38 in VN."}, "notes": ["The spectrum is that of independent particles, without local fields or spin–orbit coupling. The free electrons' damping isn't calculated, but taken as 0.1 eV. The transitions between bands are smeared by 0.1 eV, and their lifetimes, which would smooth peaks and dips, are left out.", "A reflectance is a flat surface's at normal incidence, and the colour is that of its mirror reflection in daylight. They and ε are means over polarisations. The film is free-standing and has that mean ε, and the sunlight is AM1.5G. The sphere is far smaller than the wavelength, and a value for a range is a mean over photon energy. The dip is the lowest clear local minimum from 390 to 750 nm, and its place is only rough.", "The lowest plasmon is taken as the first energy at which ε₁ rises through zero with an ε₂ under 2, or under 5 if that zero is sharp. The strongest peak of energy loss can lie far higher. Over 8 eV ε₁ often grazes zero, so the plasmon can be many eV wide, and another zero could have counted. Its energy hasn't been tested against measurement."], "values": {"unscreened_plasma_energy_of_free_electrons_eV": 2.41, "least_unscreened_plasma_energy_over_polarisations_eV": 1.48, "polarisation_of_plasmon_and_onset": "in the direction in which the crystal conducts best", "lowest_plasmon_eV": 17.12, "interband_onset_eV": null, "reflectance_percent": {"450 nm": 19, "550 nm": 20, "633 nm": 29, "650 nm": 32}, "permittivity_at_633_nm": {"ε1": 1.1, "ε2": 3.2}, "dip_in_reflectance": {"wavelength_nm": 420, "reflectance_percent": 12}, "interband_ε2": {"0.5 eV": 14, "0.75 eV": 20, "1 eV": 8.8, "1.25 eV": 5.1, "1.5 eV": 3.0, "2 eV": 2.9, "3 eV": 2.2, "5 eV": 3.8}, "colour_CIELAB": {"L*": 53, "a*": 1, "b*": 5, "C*": 5}, "sunlight_absorbed_by_an_opaque_piece_percent": 65, "daylight_through_a_10_nm_film_percent": 67, "width_of_hyperbolic_range_eV": 0.0, "absorption_of_a_small_sphere_in_water_um2_per_um3": {"400 to 700 nm": 22, "700 to 1350 nm": 18}, "mean_interband_ε2_from_800_to_2500_nm": 10}, "structure": {"cell": {"a": 7.612, "b": 13.175, "c": 8.642, "beta": 107.07}, "sites": [["Ba", "4i", 0.2549, 0, 0.784], ["Ba", "8j", 0.2342, 0.1629, 0.2134], ["Pd", "4g", 0, 0.3339, 0], ["H", "2a", 0, 0, 0], ["Br", "2d", 0, 0.5, 0.5], ["Br", "4h", 0, 0.1709, 0.5]], "relaxed_in": "r²SCAN+rVV10", "starting_structure": "a calculated one from the Alexandria database"}, "ground_state": {"method": "r²SCAN+rVV10", "program": "dft", "energy_above_hull_meV_per_atom": 55, "magnetic_order": "none"}, "notes_on_the_results": {"notes": ["The free electrons' plasma energy is 2.41 eV (2.8 at 3° from a, 2.7 along b and 1.5 nearly perpendicular to the ab plane). The plasmon is given for light polarised in the direction in which the crystal conducts best. That polarisation's ε₁ first rises through zero at 1.58 eV, but with an ε₂ of 3.6 that is too damped to count as a plasmon. With such a loss a zero counts only if its width is under a fifth of its energy, and this one's width is 0.38 eV. The lowest zero that is sharp, or has little loss, is the plasmon at 17.12 eV.", "Up to 8 eV, the mean ε₂ of the transitions between bands has 5 peaks, of which the lowest in energy and the most prominent are 5.4 at 1.8 eV, 4.6 at 2.4 eV, 5.5 at 3.9 eV and 4.3 at 6.4 eV. For light polarised in the direction in which the crystal conducts best, the ε₂ of the transitions between bands is already over 1 at 0.3 eV, the lowest energy that is looked at, so no onset is given. A clear window, in which it stays under 1 just above the plasmon, is looked for only where the plasmon lies under 5 eV.", "At 633 nm, by axis, ε is −1.0 + 3.2i along a, −1.0 + 3.1i along b and 5.3 + 3.2i perpendicular to the ab plane. Depending on the polarisation, the reflectance runs from 20 to 34%, a contrast of 14 points.", "Between 0.5 and 5 eV, a small sphere of it in water absorbs with its most prominent peak at 4.32 eV, where its cross-section for each volume is 55 μm² per μm³ and ε is −0.03 + 3.5i for the polarisation that absorbs most. The sphere's plasmon needs ε₁ near −3.5 and a small ε₂.", "From 1.05 eV to 1.58 eV, ε₁ is negative for one polarisation and positive for another, and that is the widest of several such stretches. But to count as hyperbolic it has to be larger in size than ε₂ in both, and no such range is 0.05 eV wide. Within that stretch it comes nearest at 1.42 eV, where ε is −3.5 + 3.9i along b and 2.7 + 3.1i perpendicular to the ab plane."]}, "run_times": {"this_property": ["r²SCAN+rVV10 single point with independent-particle optics (12 atoms, 180 k-points, 210 bands, k·p interpolation between the k-points): 1.8 min on 16 vCPUs (Intel Xeon)."]}}